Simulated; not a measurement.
{"formula": "KLi2RhF6", "space_group": "C2/c", "property": "band gap", "method": {"name": "HSE06, without phonons or spin–orbit coupling, but for the values that name the coupling", "program": "dft", "known_error": "In our tests on 13 compounds of Ru, Rh or Os without moments, to which it gave under 2.3 eV, HSE06's gap was always wider than the measured one, by 0.35 eV on average."}, "notes": ["If this gap lies between the filled and the empty d levels of Rh, excitations within that shell can absorb light far below it.", "HSE06's band edges were sought on its k-mesh, at points where the ground state's bands lie at or near their edges, and where its own levels pointed to a narrower gap. So a place that symmetry doesn't fix is usually taken from those bands, and is only rough.", "Coordinates of k are in the reciprocal axes of the conventional cell."], "structure": {"cell": {"a": 8.339, "b": 10.17, "c": 6.058, "beta": 91.79}, "sites": [["K", "4e", 0, 0.0833, 0.25], ["Li", "8f", 0.1462, 0.3976, 0.3334], ["Rh", "4e", 0, 0.7009, 0.25], ["F", "8f", 0.0634, 0.3056, 0.0667], ["F", "8f", 0.1433, 0.153, 0.6631], ["F", "8f", 0.1535, 0.4397, 0.67]], "relaxed_in": "r²SCAN", "starting_structure": "a calculated one from the Alexandria database"}, "values": {"band_gap_eV": 4.55, "gap_type": "indirect", "valence_top_at": "zone-boundary point k = (0, 1, 0)", "conduction_bottom_at": "Γ", "least_direct_gap_eV": 4.61, "least_direct_gap_at": "near k = (0.08, 0, 0.19)", "band_gap_with_spin_orbit_eV": 4.47}, "ground_state": {"method": "r²SCAN", "program": "dft", "energy_above_hull_meV_per_atom": 60, "band_gap_eV": 2.64, "magnetic_order": "none"}, "notes_on_the_results": {"notes": ["The gap with spin–orbit coupling is HSE06's, less the 0.08 eV that the coupling takes from the gap in r²SCAN on this structure."]}, "run_times": {"this_property": ["HSE06 single point with band energies (20 atoms, 36 k-points, bands at 7 k-points): 14 s on 16 vCPUs (AMD EPYC).", "r²SCAN+SOC single point with band energies (20 atoms, 36 k-points, with a search for the band edges over many further k-points): 25 s on 16 vCPUs (Intel Xeon).", "Together these used 10 vCPU-minutes.", "Of these, the runs added for a study of the band edges with spin–orbit coupling (methods run: r²SCAN+SOC) used 6.7 vCPU-minutes.", "A calculation may also rest on runs that weren't added for it."]}}